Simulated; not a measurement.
{"formula": "SrMnO2Cl", "space_group": "Cmcm", "property": "Bader charges", "method": {"name": "r²SCAN+U (U = 1.7 eV on Mn), with Bader's analysis of the density", "program": "our DFT code", "known_error": "In our tests on over 100 crystals, our DFT code's and VASP's mean charges of an element differed by 0.01 e in the median, and by about 0.3 e at most, in perchlorates, where our DFT code's match a calculation with all the electrons."}, "notes": ["A Bader charge is not an oxidation state: in a salt it's usually smaller, and in an alloy it also counts how the atoms share the space.", "Our own script averages the atoms' charges, and gives any maximum of the density on a bond between two like atoms of a non-metal or metalloid to those atoms.", "The remaining notes are on the crystal's structure and ground state.", "In our tests on oxides, the gap in r²SCAN with a U missed measured ones by 0.5 eV on average, and was about as often too wide as too narrow.", "r²SCAN+U can choose the wrong magnetic order, or give one to a crystal that really has none."], "values": {"mean_charges_e": {"Sr": 1.65, "Mn": 1.72, "O": -1.27, "Cl": -0.83}, "mean_basin_volumes_Å3": {"Sr": 18.1, "Mn": 11.0, "O": 14.8, "Cl": 33.3}}, "structure": {"cell": {"a": 5.709, "b": 11.847, "c": 5.445}, "sites": [["Sr", "4c", 0, 0.1216, 0.25], ["Mn", "4c", 0, 0.4936, 0.25], ["O", "8e", 0.273, 0, 0], ["Cl", "4c", 0, 0.7414, 0.25]], "relaxed_in": "r²SCAN+U (U = 1.7 eV on Mn)", "starting_structure": "a calculated one from the Alexandria database"}, "ground_state": {"method": "r²SCAN+U", "program": "our DFT code", "energy_above_hull_meV_per_atom": 0, "magnetic_order": "antiferromagnetic"}, "run_times": {"this_property": ["Our DFT code, r²SCAN+U single point with Bader charges (20 atoms, 120 k-points, spin-polarised): 35 s on 16 vCPUs (Intel Xeon)."]}}